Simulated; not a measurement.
{"formula": "ZnGaAlO4", "space_group": "Imma", "property": "electronic permittivity and Born charges", "method": {"name": "HSE06 perturbation theory, with the ions held, on the structure from r²SCAN", "program": "dft", "known_error": "In our tests of HSE06 on 19 crystals without moments, the electronic permittivity was typically 2% from the measured one, and at worst 35% too low."}, "notes": ["The indices and the reflectance, at normal incidence, hold well below the gap and above the vibrations, and the polarisability is by Clausius and Mossotti's relation. A single permittivity is a mean over directions, and the single index and the reflectance follow from the mean electronic permittivity. The principal indices are listed lowest first, and the birefringence is their spread.", "Tensors have x along a and y in the plane of a and b, and a Born tensor is that of the atom at its site's listed position, with a row for each direction of the field. An element's sites are numbered in the structure's order.", "The structure's stability wasn't tested in HSE06.", "The remaining notes are on the crystal's structure and ground state.", "The gap in r²SCAN is typically 20 to 30% too narrow, by our tests."], "structure": {"cell": {"a": 5.76, "b": 5.835, "c": 8.22}, "sites": [["Zn", "4e", 0, 0.25, 0.6266], ["Ga", "4a", 0, 0, 0], ["Al", "4c", 0.25, 0.25, 0.25], ["O", "8h", 0, 0.0309, 0.2414], ["O", "8i", 0.2298, 0.25, 0.0176]], "relaxed_in": "r²SCAN", "starting_structure": "a calculated one from the Alexandria database"}, "values": {"electronic_permittivity": 3.39, "refractive_index": 1.84, "principal_refractive_indices": [1.826, 1.842, 1.857], "birefringence": 0.031, "reflectance_below_the_gap": 0.088, "electronic_polarisability_Å3_per_formula_unit": 7.31, "electronic_permittivity_tensor": [[3.34, 0, 0], [0, 3.45, 0], [0, 0, 3.39]], "born_charges_e": [{"site": "Zn", "mean": 2.19, "tensor": [[2.21, 0, 0], [0, 2.16, 0], [0, 0, 2.19]]}, {"site": "Ga", "mean": 3.08, "tensor": [[2.8, 0, 0], [0, 3.37, 0.27], [0, 0.24, 3.08]]}, {"site": "Al", "mean": 2.94, "tensor": [[3.09, 0, 0.37], [0, 2.78, 0], [0.4, 0, 2.96]]}, {"site": "O1", "mean": -2.04, "tensor": [[-1.87, 0, 0], [0, -2.16, 0.19], [0, 0.17, -2.09]]}, {"site": "O2", "mean": -2.07, "tensor": [[-2.19, 0, 0.16], [0, -2.0, 0], [0.18, 0, -2.03]]}]}, "ground_state": {"method": "r²SCAN", "program": "dft", "energy_above_hull_meV_per_atom": 7, "magnetic_order": "none"}, "run_times": {"this_property": ["HSE06 single point (14 atoms, 16 k-points): 9 s on 16 vCPUs (AMD EPYC).", "HSE06 DFPT permittivity and Born charges with their ground state, 2 runs (14 atoms): 3.0 min (16 k-points) and 4.1 min (4×4×4 k-mesh) on 16 vCPUs.", "Together these used 1.9 vCPU-hours."]}}